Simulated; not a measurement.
{"formula": "Ni12P5", "space_group": "I4/m", "property": "surface energy and work function", "of": {"face": "(1 0 0)", "terminations": ["P, with Ni at 0.52 Å beneath it as cut", "Ni, with P at 0.22 Å beneath it as cut"]}, "method": {"name": "r²SCAN on a slab", "program": "dft", "known_error": "In our r²SCAN tests, work functions were 0.2 eV too low on average and up to 0.7 (37 faces of 16 crystals), and five elements' mean surface energies within 21% of measurement; compounds' are untested."}, "notes": ["The slab has no spin, so any moment that Ni would take up at the face is left out.", "The surface stress is rough: in our test on one face of a metal, it went from 0.8 to 1.9 N/m with the mesh and the thickness.", "The cut breaks 28.0 Ni–P (2.21 to 2.40 Å) and 23.3 Ni–Ni (2.52 to 2.61 Å) bonds per nm², for the two new faces together.", "The slab's two sides differ, so its energy and stress are their means, and any pair of numbers is in the order of the terminations.", "The slab is bare and stoichiometric. A learned potential (PET-OMat) chose its cut and starting positions, from which r²SCAN relaxed it, with its middle held. A reconstruction may have been missed, and no other thickness was tried."], "caution": "Some of these results are doubtful; see the notes after them.", "values": {"mean_surface_energy_J_per_m2": 1.74, "work_function_eV": [4.93, 4.81], "mean_tensile_surface_stress_averaged_over_directions_N_per_m": 3.1, "outer_atoms_move_out_from_slab_middle_A": [{"P": 0.0}, {"Ni": -0.19}]}, "structure": {"cell": {"a": 8.54, "c": 5.023}, "sites": [["Ni", "8h", 0.0607, 0.3651, 0], ["Ni", "16i", 0.117, 0.8188, 0.2484], ["P", "2a", 0, 0, 0], ["P", "8h", 0.1949, 0.5866, 0]], "relaxed_in": "r²SCAN", "starting_structure": "a measured one from the Crystallography Open Database", "slab": {"atoms": 51, "thickness_A": 12.8, "surface_cell": {"a": 5.02, "b": 8.54, "gamma": 90.0}}}, "ground_state": {"method": "r²SCAN", "program": "dft", "energy_above_hull_meV_per_atom": 0, "magnetic_order": "none"}, "notes_on_the_results": {"notes": ["Another cut of this face, which the learned potential puts about as low or lower, wasn't calculated to the end or failed a check."]}, "run_times": {"this_property": ["The learned potential PET-OMat, first guess at the structure, which DFT may not use (17 atoms): 9 s on 4 vCPUs (AMD EPYC).", "The learned potential PET-OMat, screening and relaxations of candidate slabs, 3 runs (at most 112 atoms): from 3.8 min (1 face) to 11 min (13 faces) on 16 vCPUs (AMD EPYC), summing to 20 min.", "r²SCAN relaxation in a fixed cell, 4 runs (cell with vacuum): from 37 s (34 atoms, 64 k-points, 4 steps) to 4.6 min (102 atoms, 20 k-points, 7 steps) on 16 vCPUs (AMD EPYC), summing to 9.2 min.", "r²SCAN single point, 8 runs: from 21 s (17 atoms, 11×11×11 k-mesh) to 3.4 min (102 atoms, 42 k-points, cell with vacuum) on 16 vCPUs (AMD EPYC), summing to 14 min.", "Together these used 11 vCPU-hours.", "These runs were for 4 cuts of its faces together."]}}